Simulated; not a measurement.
{"formula": "Sr2Au3Al", "space_group": "Fmmm", "property": "Bader charges", "method": {"name": "r²SCAN, with Bader's analysis of the density", "program": "our DFT code", "known_error": "In our tests on over 100 crystals, our DFT code's and VASP's mean charges of an element differed by 0.01 e in the median, and by about 0.3 e at most, in perchlorates, where our DFT code's match a calculation with all the electrons."}, "notes": ["Sites are numbered by element in the order of the structure's list, and are given only where an element's atoms differ by 0.05 e or more.", "A Bader charge is not an oxidation state: in a salt it's usually smaller, and in an alloy it also counts how the atoms share the space.", "Our own script averages the atoms' charges, and gives any maximum of the density on a bond between two like atoms of a non-metal or metalloid to those atoms.", "Electrons between the atoms, as in an electride, count as an atom's unless the density has a maximum there.", "The values leave out spin–orbit coupling."], "values": {"mean_charges_e": {"Sr": 1.43, "Au": -1.36, "Al": 1.21}, "charges_of_unlike_sites_e": {"Au1": -1.39, "Au2": -1.34}, "mean_basin_volumes_Å3": {"Sr": 19.4, "Au": 33.6, "Al": 14.7}}, "structure": {"cell": {"a": 8.369, "b": 9.262, "c": 15.921}, "sites": [["Sr", "8f", 0.25, 0.25, 0.25], ["Sr", "8g", 0.2392, 0, 0], ["Au", "8i", 0, 0, 0.1756], ["Au", "16m", 0, 0.2343, 0.4122], ["Al", "8i", 0, 0, 0.3334]], "relaxed_in": "r²SCAN", "starting_structure": "a calculated one from the Alexandria database"}, "ground_state": {"method": "r²SCAN", "program": "our DFT code", "energy_above_hull_meV_per_atom": 62, "magnetic_order": "none"}, "notes_on_the_results": {"notes": ["The remaining notes are on the crystal's structure and ground state.", "Another structure of this formula, one from Alexandria in space group Pmm2, lies 16 meV per atom below the crystal."]}, "run_times": {"this_property": ["Our DFT code, r²SCAN single point with Bader charges (12 atoms, 288 k-points): 22 s on 16 vCPUs (Intel Xeon)."]}}